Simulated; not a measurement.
{"formula": "Cs3RbAu2Bi2", "space_group": "Pm", "property": "spin–orbit splittings at the band edges", "method": {"name": "r²SCAN with spin–orbit coupling", "program": "dft", "known_error": "In our tests on 11 semiconductors with no atom heavier than tellurium, r²SCAN's split-off energies were typically 5% under the measured ones (in Carrier and Wei, arXiv:cond-mat/0403409), while its gaps are usually too narrow, and its spin splittings have had only one test against measurement (Sakano et al., arXiv:1205.3005)."}, "notes": ["The bands, and so the gap, were made self-consistent with spin–orbit coupling, with no atom moved.", "Coordinates of k are in the reciprocal axes of the conventional cell."], "caution": "The crystal's structure or ground state is in some doubt; see the notes after the results.", "values": {"r²SCAN_gap_without_the_coupling_eV": 1.2, "r²SCAN_gap_with_the_coupling_eV": 1.18, "valence_top_at": "near k = (0.24, 0.4, 0.21)", "conduction_bottom_at": "near k = (0, 0.02, 0)", "valence_spin_splitting_meV": 59, "conduction_spin_splitting_meV": 24, "conduction_spin_splitting_coefficient_α_eV_Å": 0.67}, "structure": {"cell": {"a": 6.648, "b": 7.211, "c": 7.422, "beta": 110.99}, "sites": [["Cs", "1a", 0, 0, 0], ["Cs", "1a", 0.3528, 0, 0.6833], ["Cs", "1b", 0.0241, 0.5, 0.2719], ["Rb", "1b", 0.6793, 0.5, 0.5898], ["Au", "2c", 0.5082, 0.251, 0.1429], ["Bi", "1a", 0.7494, 0, 0.4089], ["Bi", "1b", 0.2841, 0.5, 0.865]], "relaxed_in": "r²SCAN+rVV10", "starting_structure": "a calculated one from the Open Quantum Materials Database"}, "ground_state": {"method": "r²SCAN+rVV10", "program": "dft", "energy_above_hull_meV_per_atom": 0, "magnetic_order": "none"}, "notes_on_the_results": {"notes": ["Without the coupling, neither edge is a threefold level that lies clear of the other bands, so no split-off energy is given.", "Spins at the valence edge: the band's two branches lie 59 meV apart. The edge is a valley away from the k-points at which time reversal makes them meet, so it has no linear coefficient. Of such points the band comes nearest to the edge at Γ, 38 meV lower, near which its branches part by 2αk, with α of 0.12 eV Å across [3 0 −1] and next to nothing along it.", "Spins at the conduction edge: the band's two branches lie 24 meV apart. The edge lies 0.018 Å⁻¹ from Γ, where time reversal makes them meet, and 7.4 meV lower than the band there. Near Γ they part by 2αk, with a linear coefficient α of 0.67 eV Å along [0 1 0], 0.38 roughly along [3 0 1], and next to nothing at right angles to both. The spins circle round the point at right angles to k, in Rashba's pattern. Their component along any one axis makes up at most 76% of their squared length, with each direction of k weighted by its splitting squared. Rashba's pattern makes up 88% of the spins' squared length, with the same weights.", "The remaining notes are on the crystal's structure and ground state.", "The crystal's relaxation moved far from the starting structure.", "Spin–orbit coupling narrows the gap in r²SCAN+rVV10 little, if at all. In our tests on such compounds of Pb, Bi or Po, that gap was typically 20 to 30% narrower than HSE06's, which may itself be too wide."]}, "run_times": {"this_property": ["r²SCAN single point, 2 runs (8 atoms): 18 s (36 k-points) and 47 s (120 k-points) on 4 vCPUs (Intel Xeon).", "r²SCAN single point with band energies, 2 runs (8 atoms, 36 k-points): 32 s (bands at 15 k-points) and 70 s (bands at 75 k-points) on 4 vCPUs (Intel Xeon).", "r²SCAN+SOC single point with band energies (8 atoms, 36 k-points, with a search for the band edges over many further k-points): 67 s on 16 vCPUs (Intel Xeon).", "Together these used 29 vCPU-minutes."]}}